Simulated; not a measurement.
{"formula": "Ba3ZnON2", "space_group": "P4/mmm", "property": "orbital make-up of the electronic states", "method": {"name": "r²SCAN, with Löwdin's projections of the states", "program": "our DFT code", "known_error": "In our tests on 61 crystals, our DFT code and VASP agreed within 0.05 eV on a centre and 1 point on a share nine times in ten, but another choice of orbitals often changes a share by 10 to 60% of itself, and typically moves a centre by 0.1 eV, or by 0.3 for an early metal's d and 0.7 for a metal's p."}, "notes": ["Our DFT code projects the states on free atoms' orbitals, made orthogonal by Löwdin's method, and our own script averages over energy, so counts and shares are approximate.", "A shell's centre is the mean energy of the middle 80% of its filled states, over all its element's atoms, and its marks are the means around their 10% and 90% points. Its count includes its share of the bonds, so a formally empty shell has one too.", "What a shell has below the lowest energy that is counted, as in the 2s bands of N, O and F, is left out, so its count can be short.", "In our tests against measurement (in arXiv:1505.05245 and arXiv:2007.11150), r²SCAN put the d states of Zn and Cd 1.6 to 3.2 eV too high.", "Energies are from the valence-band top, and states are counted down to −12 eV, or −17 for Ba 5p and Zn 3d. A shell may have gaps between its marks, so its centre is a mean and needn't be a level. Weight in a distant band can pull a mark far out, and the centre too.", "The shares of the highest filled and the lowest empty state are means over any states that are degenerate with them. Those within 0.3 eV can differ, since a flatter band nearby can outweigh that state.", "The rest of the states lies in shells that aren't named, such as most elements' outer s, or in no orbital, as between the atoms. Most metals' empty p shells aren't projected on, so their neighbours' counts and shares take in part of that weight.", "The empty d shell of Ba is projected on for the shares, and not for the counts.", "The d shell of Ba is wide enough to take in part of the neighbours' states, so its weight in the filled states can be too high.", "These states are calculated without spin–orbit coupling, which would split Ba 5p."], "structure": {"cell": {"a": 4.107, "c": 9.167}, "sites": [["Ba", "1a", 0, 0, 0], ["Ba", "2h", 0.5, 0.5, 0.2818], ["Zn", "1b", 0, 0, 0.5], ["O", "1c", 0.5, 0.5, 0], ["N", "2g", 0, 0, 0.3011]], "relaxed_in": "r²SCAN", "starting_structure": "a calculated one from the Materials Project"}, "values": {"filled_shells": {"Ba 5p": {"electrons_per_atom": 5.9, "centre_eV": -12.66, "lower_mark_eV": -13.7, "upper_mark_eV": -11.8}, "Zn 3d": {"electrons_per_atom": 9.9, "centre_eV": -6.95, "lower_mark_eV": -7.1, "upper_mark_eV": -6.8}, "O 2p": {"electrons_per_atom": 5.3, "centre_eV": -2.71, "lower_mark_eV": -3.2, "upper_mark_eV": -2.4}, "N 2p": {"electrons_per_atom": 4.7, "centre_eV": -1.48, "lower_mark_eV": -3.4, "upper_mark_eV": -0.4}}, "shares_within_0.3_eV_of_the_valence_band_top_percent": {"N 2p": 81, "Ba 5d": 9, "Zn 3d": 3, "the rest": 6}, "shares_within_0.3_eV_of_the_conduction_band_bottom_percent": {"Ba 5d": 83, "N 2p": 12, "the rest": 6}, "shares_of_the_highest_filled_state_percent": {"N 2p": 89, "Zn 3d": 3, "the rest": 8}, "shares_of_the_lowest_empty_state_percent": {"Ba 5d": 83, "N 2p": 13, "the rest": 4}}, "ground_state": {"method": "r²SCAN", "program": "our DFT code", "energy_above_hull_meV_per_atom": 9, "magnetic_order": "none"}, "notes_on_the_results": {"notes": ["The highest energy at which Ba 5p holds most of the states is −11.24 eV, with no empty range between that and the next filled states.", "The remaining notes are on the crystal's structure and ground state.", "At its size, the gap in r²SCAN is typically 20 to 40% too narrow, by our tests, and can be under half the real one."]}, "run_times": {"this_property": ["Our DFT code, r²SCAN single point with density of states, 2 runs (7 atoms, 196 k-points, 1,176-point k-mesh for the density of states): 5 to 9 s each on 16 vCPUs (AMD EPYC).", "Of these, the runs added for the analysis of the shells used 80 vCPU-seconds.", "Of these, the runs added for the analysis of the band edges used 2.4 vCPU-minutes."]}}